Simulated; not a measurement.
{"formula": "Ti2NiAl3", "space_group": "P6_3/mmc", "property": "magnetic moments under pressure", "method": {"name": "r²SCAN, from cells of slightly less and more volume with the shape and atoms relaxed, at 0 K", "program": "dft", "known_error": "In our tests of r²SCAN on three strongly magnetic metals, the net moment's fall with pressure was within 12% of the measured one in two of them, but three times too small in YFe₂, and in 29 crystals whose d ln m/d ln V was 1 or more, another meta-GGA found no magnetic order in half, and typically differed by a factor of two in the rest."}, "notes": ["The remaining notes are on the crystal's structure and ground state.", "r²SCAN can give a metal moments that are too large, or that the real one lacks, and can choose the wrong order."], "structure": {"cell": {"a": 5.121, "c": 7.831}, "sites": [["Ti", "4f", "1/3", "2/3", 0.0658], ["Ni", "2a", 0, 0, 0], ["Al", "6h", 0.8325, 0.665, 0.25]], "relaxed_in": "r²SCAN", "starting_structure": "a calculated one from the Materials Project"}, "values": {"log_moment_slope_with_log_volume": 1.28, "hydrostatic_bulk_modulus_GPa": 133}, "ground_state": {"method": "r²SCAN", "program": "dft", "energy_above_hull_meV_per_atom": 0, "magnetic_order": "ferromagnetic"}, "notes_on_the_results": {"notes": ["With 2% less and more volume (steps of 0.02 in ln V), and the shape and atoms relaxed, in the same magnetic order, the pressure changes by +2.77 and −2.54 GPa, which is a bulk modulus of 133 GPa. Each 1% of volume changes a by 0.35% and c by 0.30%.", "The integral of the spin density's size, which is 0.48 μB per atom, changes by −2.53% when squeezed and by +2.59% when stretched, so d ln m/d ln V is 1.28. The net moment changes by −0.056 and +0.056 μB per formula unit."]}, "run_times": {"this_property": ["r²SCAN relaxation in a fixed cell, 5 runs (12 atoms, 700 k-points, spin-polarised): from 14 s (2 steps) to 24 s (4 steps) on 16 vCPUs (AMD EPYC), summing to 90 s."]}}